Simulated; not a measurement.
{"formula": "SrPbGeO4", "space_group": "P2_12_12_1", "property": "orbital make-up of the electronic states", "method": {"name": "r²SCAN, with Löwdin's projections of the states", "program": "our DFT code", "known_error": "In our tests on 61 crystals, our DFT code and VASP agreed within 0.05 eV on a centre and 1 point on a share nine times in ten, but another choice of orbitals often changes a share by 10 to 60% of itself, and typically moves a centre by 0.1 eV, or by 0.3 for an early metal's d and 0.7 for a metal's p."}, "notes": ["Our DFT code projects the states on free atoms' orbitals, made orthogonal by Löwdin's method, and our own script averages over energy, so counts and shares are approximate.", "A shell's centre is the mean energy of the middle 80% of its filled states, over all its element's atoms, and its marks are the means around their 10% and 90% points. Its count includes its share of the bonds, so a formally empty shell has one too.", "What a shell has below the lowest energy that is counted, as in the 2s bands of N, O and F, is left out, so its count can be short.", "Energies are from the valence-band top, and states are counted down to −12 eV, or −17 for Pb 6s and Ge 4s. A shell may have gaps between its marks, so its centre is a mean and needn't be a level. Weight in a distant band can pull a mark far out, and the centre too.", "The shares of the highest filled and the lowest empty state are means over any states that are degenerate with them. Those within 0.3 eV can differ, since a flatter band nearby can outweigh that state.", "The rest of the states lies in shells that aren't named, such as most elements' outer s, or in no orbital, as between the atoms. Most metals' empty p shells aren't projected on, so their neighbours' counts and shares take in part of that weight.", "The empty d shell of Sr is projected on for the shares, and not for the counts.", "The d shell of Sr is wide enough to take in part of the neighbours' states, so its weight in the filled states can be too high.", "These states are calculated without spin–orbit coupling, which would split Pb 6p.", "The remaining notes are on the crystal's structure and ground state.", "The gap in r²SCAN is typically 20 to 30% too narrow, by our tests.", "With spin–orbit coupling a gap in r²SCAN is usually too narrow, so it needn't be nearer the real one than the gap without."], "structure": {"cell": {"a": 6.008, "b": 7.323, "c": 9.966}, "sites": [["Sr", "4a", 0.0209, 0.2484, 0.2075], ["Pb", "4a", 0.0681, 0.4371, 0.592], ["Ge", "4a", 0.0247, 0.9634, 0.587], ["O", "4a", 0.0458, 0.5607, 0.0693], ["O", "4a", 0.1075, 0.7374, 0.5499], ["O", "4a", 0.2114, 0.4898, 0.8082], ["O", "4a", 0.2493, 0.9455, 0.1738]], "relaxed_in": "r²SCAN", "starting_structure": "a calculated one from the Materials Project"}, "values": {"filled_shells": {"Pb 6s": {"electrons_per_atom": 1.8, "centre_eV": -5.39, "lower_mark_eV": -7.4, "upper_mark_eV": -0.3}, "Pb 6p": {"electrons_per_atom": 1.0, "centre_eV": -2.36, "lower_mark_eV": -4.2, "upper_mark_eV": -0.6}, "Ge 4s": {"electrons_per_atom": 0.5, "centre_eV": -6.47, "lower_mark_eV": -8.3, "upper_mark_eV": -5.5}, "Ge 4p": {"electrons_per_atom": 1.0, "centre_eV": -3.6, "lower_mark_eV": -5.2, "upper_mark_eV": -2.5}, "O 2p": {"electrons_per_atom": 5.1, "centre_eV": -1.95, "lower_mark_eV": -4.9, "upper_mark_eV": -0.6}}, "shares_within_0.3_eV_of_the_valence_band_top_percent": {"O 2p": 76, "Pb 6s": 15, "Pb 6p": 5, "Sr 4d": 1, "the rest": 2}, "shares_within_0.3_eV_of_the_conduction_band_bottom_percent": {"Pb 6p": 59, "O 2p": 13, "Sr 4d": 9, "Ge 4s": 2, "Ge 4p": 1, "Pb 6s": 1, "the rest": 15}, "shares_of_the_highest_filled_state_percent": {"O 2p": 75, "Pb 6s": 17, "Pb 6p": 5, "Sr 4d": 1, "the rest": 2}, "shares_of_the_lowest_empty_state_percent": {"Pb 6p": 58, "O 2p": 11, "Sr 4d": 9, "Ge 4s": 2, "Ge 4p": 2, "Pb 6s": 1, "the rest": 17}}, "ground_state": {"method": "r²SCAN", "program": "our DFT code", "energy_above_hull_meV_per_atom": 0, "magnetic_order": "none"}, "run_times": {"this_property": ["Our DFT code, r²SCAN single point with density of states, 2 runs (28 atoms, 48 k-points, 432-point k-mesh for the density of states): 1.8 to 2.1 min each on 16 vCPUs (AMD EPYC).", "Of these, the runs added for the analysis of the shells (methods run: r²SCAN) used 34 vCPU-minutes.", "Of these, the runs added for the analysis of the band edges (methods run: r²SCAN) used 29 vCPU-minutes.", "A calculation may also rest on runs that weren't added for it."]}}